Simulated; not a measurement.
{"material": "amorphous Ca₀.₉Sc₀.₁O₁.₀₅ on Ge", "family": "amorphous insulators on silicon, germanium and other cubic channels", "design": {"channel": "Ge", "host": "Ca", "guest": "Sc", "share": 0.1, "nitrogen": 0}, "what": "one periodic stack of amorphous Ca₀.₉Sc₀.₁O₁.₀₅ and Ge(001), with two interfaces", "formula": "Ca59Sc6Ge88O84", "method": "A stack is periodic, with two abrupt interfaces on Ge(001), and has no native oxide, interlayer, hydrogen or fixed charge. The insulator has just enough extra anions to take the electrons of the faces' cut bonds. The insulator was melted and quenched between the faces by the learned potential PET-MAD, with every mass set to 25 u, under restraints that keep the channel whole, its back bonds free of anions, the anions apart and the film unpolarised. Then r²SCAN relaxed it for up to about eight steps at one k-point, with the channel's inner planes held, and lined up the two sides by the potentials at their atoms. The insulator's edges are medians over 6 cells of the glass alone, which PET-MAD quenched and r²SCAN relaxed. They are from PBE0 with 1/ε∞ of exact exchange, in one snapshot of PET-MAD's zero-point and 300 K vibrations. The channel's edges are HSE06's at r²SCAN's lattice, with the valence edge raised as spin–orbit coupling raises r²SCAN's. The code is our DFT code, but for the channel's lattice and spin–orbit shift and the glass's ε∞, which are VASP's.", "check_against_measurements": {"summary": "This method failed its check, against internal photoemission from one group on 12 channels and photoemission from seven groups on silicon. Between channels, a change in the insulator's conduction edge over the channel's valence edge was 0.68 eV off (root mean square), where 0.5 was allowed and predicting no change gives 0.70. A change of insulator was 0.69 eV off for electrons, against 0.64, and 0.87 for holes, against 0.92. Without silica, both were about twice as far off as predicting no change. Against internal photoemission, the conduction edges of insulators other than silica lay 0.5 eV too low on silicon, on average, and 0.5 eV too high on germanium. Barriers for holes were 0.7 eV too high on average, and Al₂O₃'s and HfO₂'s on silicon 0.9 to 2.3 eV too high. Nine of the alloy channels weren't compared, SiGe among them. The channel's gap, which the barrier for electrons subtracts, is unchecked, as are the density, the permittivity and the bonds.", "properties": {}}, "caveats": ["The potential feels no long-range field, and it sets where the ions near the interface end up, and so the interface's dipole. Melting eight pairs again in r²SCAN moved their mean barriers by up to 0.7 eV, and the standard errors leave that out.", "A stack has a gap if r²SCAN gives it over 0.3 eV at its one k-point. The others are averaged in, and the mean is unsound if they are the majority.", "By our own rule, a cell is partly crystallised if its cations' strongest Bragg peak is over half a perfect crystal's. Glassy ones have 0.15 to 0.4 of it, and some lie between.", "The hybrid's gaps of these glasses can miss those of real films by about 2 eV either way. Silica's is 9.9 eV against a measured 8.9 (Afanas'ev and Stesmans, 2000)."], "this_stack": {"electron_barrier_ev": 1.42, "hole_barrier_ev": 2.934, "r2scan_gap_at_one_k_point_ev": 0.732}, "mean_of_all_stacks": {"electron_barrier_ev": 2.109, "hole_barrier_ev": 2.244, "percent_with_a_gap": 80.0}, "partly_crystallised": false, "strongest_bragg_peak_of_the_cations": 0.213, "mean_atom_of_the_channel_faces": {"bonds_to_insulator_anions": 2.125, "bonds_to_insulator_cations": 0.062, "bonds_along_the_face": 0.0, "share_with_under_four_bonds": 0.0}, "largest_force_left_ev_angstrom": 0.48, "quench_ps": 14.1, "structure_from_learned_potential": {"lattice_angstrom": [[11.361, 0.0, 0.0], [0.0, 11.361, 0.0], [0.0, 0.0, 36.114]], "sites_fractional": [["Ge", 0.989, 0.0103, 0.3956], ["Ge", 0.2708, 0.2867, 0.4008], ["Ge", 0.0243, 0.5295, 0.395], ["Ge", 0.2548, 0.7172, 0.393], ["Ge", 0.5208, 0.0707, 0.4118], ["Ge", 0.7478, 0.2326, 0.394], ["Ge", 0.4891, 0.4812, 0.3917], ["Ge", 0.7744, 0.7846, 0.3888], ["Ge", 0.1326, 0.384, 0.3567], ["Ge", 0.3849, 0.1402, 0.3606], ["Ge", 0.1398, 0.8823, 0.3608], ["Ge", 0.3858, 0.6188, 0.3496], ["Ge", 0.6275, 0.3657, 0.3548], ["Ge", 0.8827, 0.132, 0.3513], ["Ge", 0.6138, 0.8993, 0.3573], ["Ge", 0.882, 0.6319, 0.3544], ["Ge", 0.0085, 0.2599, 0.3155], ["Ge", 0.2592, 0.0064, 0.319], ["Ge", 0.0094, 0.7592, 0.3166], ["Ge", 0.2511, 0.4999, 0.3137], ["Ge", 0.501, 0.2502, 0.3149], ["Ge", 0.7505, 0.0012, 0.315], ["Ge", 0.5102, 0.7583, 0.3152], ["Ge", 0.7527, 0.5014, 0.3168], ["Ge", 0.125, 0.125, 0.2753], ["Ge", 0.375, 0.375, 0.2753], ["Ge", 0.125, 0.625, 0.2753], ["Ge", 0.375, 0.875, 0.2753], ["Ge", 0.625, 0.125, 0.2753], ["Ge", 0.875, 0.375, 0.2753], ["Ge", 0.625, 0.625, 0.2753], ["Ge", 0.875, 0.875, 0.2753], ["Ge", 0.0, 0.0, 0.2359], ["Ge", 0.25, 0.25, 0.2359], ["Ge", 0.0, 0.5, 0.2359], ["Ge", 0.25, 0.75, 0.2359], ["Ge", 0.5, 0.0, 0.2359], ["Ge", 0.75, 0.25, 0.2359], ["Ge", 0.5, 0.5, 0.2359], ["Ge", 0.75, 0.75, 0.2359], ["Ge", 0.125, 0.375, 0.1966], ["Ge", 0.375, 0.125, 0.1966], ["Ge", 0.125, 0.875, 0.1966], ["Ge", 0.375, 0.625, 0.1966], ["Ge", 0.625, 0.375, 0.1966], ["Ge", 0.875, 0.125, 0.1966], ["Ge", 0.625, 0.875, 0.1966], ["Ge", 0.875, 0.625, 0.1966], ["Ge", 0.0, 0.25, 0.1573], ["Ge", 0.25, 0.0, 0.1573], ["Ge", 0.0, 0.75, 0.1573], ["Ge", 0.25, 0.5, 0.1573], ["Ge", 0.5, 0.25, 0.1573], ["Ge", 0.75, 0.0, 0.1573], ["Ge", 0.5, 0.75, 0.1573], ["Ge", 0.75, 0.5, 0.1573], ["Ge", 0.125, 0.125, 0.118], ["Ge", 0.375, 0.375, 0.118], ["Ge", 0.125, 0.625, 0.118], ["Ge", 0.375, 0.875, 0.118], ["Ge", 0.625, 0.125, 0.118], ["Ge", 0.875, 0.375, 0.118], ["Ge", 0.625, 0.625, 0.118], ["Ge", 0.875, 0.875, 0.118], ["Ge", 0.9952, 0.003, 0.0761], ["Ge", 0.2526, 0.2471, 0.0763], ["Ge", 0.0077, 0.4923, 0.0788], ["Ge", 0.2495, 0.7552, 0.0771], ["Ge", 0.5034, 0.9937, 0.0776], ["Ge", 0.762, 0.2383, 0.0784], ["Ge", 0.5029, 0.4961, 0.081], ["Ge", 0.7542, 0.7515, 0.0789], ["Ge", 0.1269, 0.3705, 0.0352], ["Ge", 0.3808, 0.1175, 0.0376], ["Ge", 0.1183, 0.8775, 0.0361], ["Ge", 0.3913, 0.6301, 0.0429], ["Ge", 0.6278, 0.3653, 0.0457], ["Ge", 0.8913, 0.1352, 0.0314], ["Ge", 0.6373, 0.8769, 0.0375], ["Ge", 0.8852, 0.6246, 0.0431], ["Ge", 0.0416, 0.2618, 0.9777], ["Ge", 0.2356, 0.0156, 0.9979], ["Ge", 0.0186, 0.7191, 0.9985], ["Ge", 0.2598, 0.5192, 0.0044], ["Ge", 0.5254, 0.235, 0.0027], ["Ge", 0.7388, 0.015, 0.9944], ["Ge", 0.5448, 0.7157, 0.0024], ["Ge", 0.7496, 0.4989, 0.0109], ["Ca", 0.0923, 0.8893, 0.6949], ["Ca", 0.1365, 0.5545, 0.9311], ["Ca", 0.452, 0.8243, 0.6295], ["Ca", 0.6649, 0.4711, 0.6344], ["O", 0.0378, 0.0454, 0.5809], ["O", 0.2008, 0.2292, 0.4401], ["O", 0.5007, 0.7393, 0.9563], ["O", 0.3029, 0.1822, 0.8832], ["Ca", 0.5435, 0.2748, 0.7146], ["O", 0.3649, 0.004, 0.7386], ["O", 0.0808, 0.957, 0.8786], ["Ca", 0.8272, 0.5687, 0.9233], ["Ca", 0.8905, 0.6676, 0.7097], ["O", 0.9885, 0.5584, 0.8864], ["O", 0.7431, 0.9487, 0.9509], ["O", 0.0207, 0.3069, 0.6613], ["O", 0.481, 0.3994, 0.8868], ["O", 0.8212, 0.6991, 0.7799], ["O", 0.1508, 0.6304, 0.9912], ["Ca", 0.7695, 0.5372, 0.4489], ["Ca", 0.3908, 0.7899, 0.5261], ["Ca", 0.8791, 0.1231, 0.5453], ["Ca", 0.8493, 0.3569, 0.6915], ["Ca", 0.4938, 0.0553, 0.7901], ["O", 0.8138, 0.5721, 0.5082], ["O", 0.5522, 0.8664, 0.784], ["O", 0.8088, 0.4104, 0.8075], ["Ca", 0.0077, 0.8448, 0.7823], ["Ca", 0.5153, 0.4963, 0.9432], ["Ca", 0.1433, 0.0926, 0.9204], ["O", 0.1433, 0.0789, 0.7095], ["Ca", 0.1671, 0.3011, 0.706], ["Ca", 0.3176, 0.059, 0.4594], ["O", 0.3335, 0.7173, 0.4354], ["Ca", 0.3931, 0.5513, 0.4723], ["O", 0.4694, 0.9428, 0.4335], ["Ca", 0.7374, 0.1805, 0.7872], ["Ca", 0.8752, 0.6085, 0.8331], ["Ca", 0.9414, 0.0969, 0.7295], ["Sc", 0.9532, 0.3697, 0.775], ["Sc", 0.4255, 0.2601, 0.8461], ["Ca", 0.0035, 0.7806, 0.8943], ["O", 0.4879, 0.3147, 0.9632], ["Ca", 0.3376, 0.794, 0.9268], ["O", 0.1146, 0.3545, 0.944], ["O", 0.1081, 0.2504, 0.7654], ["O", 0.9746, 0.0748, 0.44], ["O", 0.6803, 0.0974, 0.4139], ["Ca", 0.6722, 0.1782, 0.4753], ["Ca", 0.1091, 0.9465, 0.5297], ["O", 0.129, 0.6371, 0.413], ["Ca", 0.7495, 0.8732, 0.7644], ["Ca", 0.6513, 0.6582, 0.5433], ["O", 0.3223, 0.5115, 0.9588], ["Ca", 0.3647, 0.447, 0.6639], ["O", 0.3604, 0.2587, 0.6865], ["O", 0.5712, 0.5613, 0.8155], ["O", 0.6912, 0.7709, 0.7047], ["O", 0.6434, 0.1434, 0.9838], ["Ca", 0.4116, 0.5166, 0.7684], ["O", 0.7306, 0.5063, 0.5789], ["O", 0.9874, 0.5362, 0.5752], ["Ca", 0.2357, 0.8117, 0.843], ["Ca", 0.3964, 0.5443, 0.8531], ["O", 0.7809, 0.3009, 0.437], ["O", 0.5196, 0.8235, 0.5726], ["Sc", 0.2268, 0.0889, 0.7605], ["O", 0.963, 0.4726, 0.4355], ["O", 0.4266, 0.741, 0.7132], ["O", 0.0606, 0.4754, 0.81], ["O", 0.2685, 0.9191, 0.4978], ["O", 0.2686, 0.4985, 0.7184], ["O", 0.1463, 0.7491, 0.7329], ["Ca", 0.331, 0.0579, 0.6767], ["O", 0.2678, 0.6244, 0.5139], ["Ca", 0.1841, 0.5985, 0.5693], ["O", 0.6618, 0.3082, 0.6672], ["O", 0.3261, 0.156, 0.8047], ["O", 0.3733, 0.3916, 0.8136], ["O", 0.646, 0.5966, 0.9857], ["O", 0.9497, 0.1977, 0.9416], ["Ca", 0.1961, 0.0775, 0.8432], ["O", 0.889, 0.8874, 0.4023], ["O", 0.7942, 0.7806, 0.5672], ["O", 0.186, 0.9466, 0.7935], ["Ca", 0.9261, 0.0563, 0.8534], ["O", 0.5843, 0.2073, 0.8293], ["O", 0.9175, 0.89, 0.7263], ["O", 0.4873, 0.1682, 0.4502], ["O", 0.9675, 0.7066, 0.9528], ["O", 0.5611, 0.5478, 0.4293], ["O", 0.5097, 0.5951, 0.6503], ["Ca", 0.0946, 0.8766, 0.6118], ["O", 0.0403, 0.7333, 0.8325], ["Ca", 0.6833, 0.9406, 0.5623], ["O", 0.6148, 0.1057, 0.7443], ["O", 0.198, 0.7034, 0.8928], ["Ca", 0.1703, 0.7457, 0.4737], ["Ca", 0.1353, 0.5729, 0.7588], ["Ca", 0.6579, 0.3957, 0.8504], ["Ca", 0.6682, 0.1251, 0.6463], ["Ca", 0.7603, 0.2664, 0.9436], ["O", 0.8614, 0.0147, 0.7974], ["Sc", 0.8579, 0.4525, 0.5443], ["O", 0.9588, 0.4906, 0.7349], ["O", 0.9662, 0.7851, 0.6525], ["Sc", 0.129, 0.5801, 0.8495], ["O", 0.4593, 0.7929, 0.8767], ["O", 0.5227, 0.6811, 0.4968], ["O", 0.0459, 0.2042, 0.8529], ["Ca", 0.8488, 0.919, 0.4642], ["Ca", 0.1869, 0.3244, 0.8203], ["O", 0.0009, 0.8396, 0.491], ["O", 0.8156, 0.4319, 0.9727], ["O", 0.7851, 0.3884, 0.897], ["Sc", 0.5628, 0.6465, 0.6993], ["O", 0.2538, 0.8688, 0.6522], ["Ca", 0.5398, 0.926, 0.7178], ["Ca", 0.3128, 0.3339, 0.9225], ["Ca", 0.0362, 0.4798, 0.6362], ["O", 0.754, 0.7108, 0.8808], ["O", 0.1146, 0.7769, 0.5627], ["O", 0.8396, 0.5394, 0.6604], ["O", 0.221, 0.5474, 0.6329], ["O", 0.2797, 0.6505, 0.8075], ["Ca", 0.8613, 0.6617, 0.6107], ["Ca", 0.9796, 0.2792, 0.4566], ["Ca", 0.8145, 0.8949, 0.6719], ["O", 0.7684, 0.0984, 0.5948], ["O", 0.7423, 0.7428, 0.4355], ["Ca", 0.5935, 0.747, 0.8322], ["O", 0.217, 0.4533, 0.8761], ["Ca", 0.2584, 0.6787, 0.682], ["O", 0.8481, 0.0825, 0.6742], ["Ca", 0.6337, 0.8229, 0.9163], ["Ca", 0.9414, 0.7143, 0.5318], ["Ca", 0.3242, 0.8147, 0.7613], ["O", 0.8505, 0.2622, 0.7454], ["Ca", 0.7078, 0.5345, 0.7712], ["O", 0.3678, 0.4077, 0.4168], ["Ca", 0.5385, 0.7584, 0.4401], ["Ca", 0.9858, 0.3503, 0.8895], ["O", 0.265, 0.9576, 0.9539], ["O", 0.1555, 0.1449, 0.9811], ["Ca", 0.9516, 0.1488, 0.6277], ["O", 0.8916, 0.2986, 0.5175], ["O", 0.7501, 0.0314, 0.508], ["O", 0.5671, 0.4927, 0.7284], ["O", 0.5222, 0.986, 0.6588]]}, "structure_after_r2scan": {"lattice_angstrom": [[11.361, 0.0, 0.0], [0.0, 11.361, 0.0], [0.0, 0.0, 36.114]], "sites_fractional": [["Ge", 0.9766, 0.0038, 0.3923], ["Ge", 0.2604, 0.2921, 0.3971], ["Ge", 0.0104, 0.5346, 0.3926], ["Ge", 0.2412, 0.7222, 0.3901], ["Ge", 0.5057, 0.0884, 0.4166], ["Ge", 0.7358, 0.2307, 0.3929], ["Ge", 0.4778, 0.4863, 0.3913], ["Ge", 0.7578, 0.7877, 0.387], ["Ge", 0.1207, 0.3878, 0.3547], ["Ge", 0.3822, 0.1445, 0.3612], ["Ge", 0.1319, 0.8846, 0.3586], ["Ge", 0.3783, 0.6228, 0.3489], ["Ge", 0.6192, 0.3692, 0.3552], ["Ge", 0.8715, 0.1302, 0.3499], ["Ge", 0.5995, 0.9024, 0.3561], ["Ge", 0.8696, 0.6363, 0.353], ["Ge", 0.0029, 0.2558, 0.3144], ["Ge", 0.2584, 0.0075, 0.3185], ["Ge", 0.0052, 0.7576, 0.3156], ["Ge", 0.2487, 0.4989, 0.3128], ["Ge", 0.4989, 0.2501, 0.3144], ["Ge", 0.7437, 0.9957, 0.314], ["Ge", 0.5082, 0.7568, 0.314], ["Ge", 0.7492, 0.4995, 0.3158], ["Ge", 0.125, 0.125, 0.2753], ["Ge", 0.375, 0.375, 0.2753], ["Ge", 0.125, 0.625, 0.2753], ["Ge", 0.375, 0.875, 0.2753], ["Ge", 0.625, 0.125, 0.2753], ["Ge", 0.875, 0.375, 0.2753], ["Ge", 0.625, 0.625, 0.2753], ["Ge", 0.875, 0.875, 0.2753], ["Ge", 0.0, 0.0, 0.2359], ["Ge", 0.25, 0.25, 0.2359], ["Ge", 0.0, 0.5, 0.2359], ["Ge", 0.25, 0.75, 0.2359], ["Ge", 0.5, 0.0, 0.2359], ["Ge", 0.75, 0.25, 0.2359], ["Ge", 0.5, 0.5, 0.2359], ["Ge", 0.75, 0.75, 0.2359], ["Ge", 0.125, 0.375, 0.1966], ["Ge", 0.375, 0.125, 0.1966], ["Ge", 0.125, 0.875, 0.1966], ["Ge", 0.375, 0.625, 0.1966], ["Ge", 0.625, 0.375, 0.1966], ["Ge", 0.875, 0.125, 0.1966], ["Ge", 0.625, 0.875, 0.1966], ["Ge", 0.875, 0.625, 0.1966], ["Ge", 0.0, 0.25, 0.1573], ["Ge", 0.25, 0.0, 0.1573], ["Ge", 0.0, 0.75, 0.1573], ["Ge", 0.25, 0.5, 0.1573], ["Ge", 0.5, 0.25, 0.1573], ["Ge", 0.75, 0.0, 0.1573], ["Ge", 0.5, 0.75, 0.1573], ["Ge", 0.75, 0.5, 0.1573], ["Ge", 0.125, 0.125, 0.118], ["Ge", 0.375, 0.375, 0.118], ["Ge", 0.125, 0.625, 0.118], ["Ge", 0.375, 0.875, 0.118], ["Ge", 0.625, 0.125, 0.118], ["Ge", 0.875, 0.375, 0.118], ["Ge", 0.625, 0.625, 0.118], ["Ge", 0.875, 0.875, 0.118], ["Ge", 0.9935, 0.0049, 0.0763], ["Ge", 0.2499, 0.2487, 0.0765], ["Ge", 0.0073, 0.4927, 0.079], ["Ge", 0.25, 0.7541, 0.0772], ["Ge", 0.5034, 0.9913, 0.0771], ["Ge", 0.7596, 0.2395, 0.078], ["Ge", 0.5008, 0.4969, 0.081], ["Ge", 0.7524, 0.7525, 0.0789], ["Ge", 0.1242, 0.3715, 0.0347], ["Ge", 0.3741, 0.1138, 0.038], ["Ge", 0.1156, 0.877, 0.037], ["Ge", 0.3869, 0.6255, 0.0415], ["Ge", 0.621, 0.3627, 0.045], ["Ge", 0.8841, 0.1325, 0.03], ["Ge", 0.6346, 0.8715, 0.0353], ["Ge", 0.88, 0.6219, 0.0437], ["Ge", 0.0237, 0.2584, 0.9803], ["Ge", 0.2264, 0.0161, 0.9974], ["Ge", 0.013, 0.7193, 0.9999], ["Ge", 0.251, 0.521, 0.0024], ["Ge", 0.5156, 0.2296, 0.0028], ["Ge", 0.7336, 0.0136, 0.9918], ["Ge", 0.5395, 0.7073, 0.001], ["Ge", 0.7464, 0.494, 0.011], ["Ca", 0.0274, 0.8922, 0.6963], ["Ca", 0.1082, 0.5581, 0.9312], ["Ca", 0.3993, 0.8272, 0.6284], ["Ca", 0.6076, 0.4817, 0.634], ["O", 0.991, 0.0507, 0.5818], ["O", 0.1872, 0.2337, 0.4361], ["O", 0.4875, 0.7361, 0.9563], ["O", 0.2443, 0.1772, 0.8846], ["Ca", 0.4851, 0.2799, 0.7149], ["O", 0.2963, 0.0028, 0.7385], ["O", 0.027, 0.9526, 0.8786], ["Ca", 0.792, 0.5679, 0.9289], ["Ca", 0.8346, 0.6728, 0.7053], ["O", 0.9459, 0.5548, 0.8895], ["O", 0.7435, 0.9612, 0.9464], ["O", 0.958, 0.3102, 0.6612], ["O", 0.4209, 0.3912, 0.8859], ["O", 0.7366, 0.7186, 0.7932], ["O", 0.1468, 0.637, 0.9897], ["Ca", 0.7508, 0.5417, 0.4461], ["Ca", 0.3461, 0.7978, 0.5246], ["Ca", 0.8315, 0.1295, 0.5492], ["Ca", 0.787, 0.364, 0.6921], ["Ca", 0.4261, 0.0587, 0.7906], ["O", 0.7656, 0.5764, 0.5061], ["O", 0.4862, 0.8714, 0.7837], ["O", 0.7444, 0.4158, 0.8096], ["Ca", 0.928, 0.8478, 0.7871], ["Ca", 0.504, 0.4769, 0.9389], ["Ca", 0.1042, 0.0681, 0.9241], ["O", 0.0794, 0.0826, 0.7074], ["Ca", 0.1085, 0.2993, 0.7044], ["Ca", 0.2974, 0.0688, 0.4609], ["O", 0.3117, 0.7306, 0.4336], ["Ca", 0.3584, 0.5641, 0.4692], ["O", 0.451, 0.9575, 0.4356], ["Ca", 0.6716, 0.1825, 0.7884], ["Ca", 0.8179, 0.6048, 0.8389], ["Ca", 0.8798, 0.1043, 0.732], ["Sc", 0.8835, 0.376, 0.7762], ["Sc", 0.3602, 0.2639, 0.8467], ["Ca", 0.9318, 0.7819, 0.8973], ["O", 0.4674, 0.3015, 0.9629], ["Ca", 0.3189, 0.7834, 0.9259], ["O", 0.0907, 0.3627, 0.9488], ["O", 0.0375, 0.2538, 0.7623], ["O", 0.9663, 0.074, 0.4361], ["O", 0.6656, 0.102, 0.4153], ["Ca", 0.6667, 0.2031, 0.4792], ["Ca", 0.0642, 0.9493, 0.529], ["O", 0.1165, 0.6405, 0.41], ["Ca", 0.6819, 0.8826, 0.7657], ["Ca", 0.6038, 0.6685, 0.541], ["O", 0.3061, 0.5064, 0.9562], ["Ca", 0.3051, 0.4468, 0.6629], ["O", 0.3028, 0.258, 0.6846], ["O", 0.508, 0.5641, 0.8182], ["O", 0.6323, 0.7668, 0.7064], ["O", 0.6326, 0.1394, 0.9829], ["Ca", 0.3523, 0.5243, 0.7706], ["O", 0.6718, 0.5222, 0.5787], ["O", 0.9341, 0.5396, 0.5729], ["Ca", 0.1555, 0.8169, 0.8436], ["Ca", 0.3337, 0.544, 0.8557], ["O", 0.7796, 0.3013, 0.4343], ["O", 0.4733, 0.8281, 0.5719], ["Sc", 0.1584, 0.0884, 0.7601], ["O", 0.9516, 0.4763, 0.4333], ["O", 0.3631, 0.7384, 0.7156], ["O", 0.9981, 0.4793, 0.8089], ["O", 0.2269, 0.9308, 0.497], ["O", 0.2032, 0.4957, 0.716], ["O", 0.0812, 0.7426, 0.7294], ["Ca", 0.2703, 0.0579, 0.6768], ["O", 0.2249, 0.6344, 0.5109], ["Ca", 0.134, 0.6025, 0.5664], ["O", 0.6009, 0.3162, 0.6662], ["O", 0.2556, 0.1587, 0.8034], ["O", 0.3112, 0.394, 0.8128], ["O", 0.6414, 0.5885, 0.9836], ["O", 0.9368, 0.1959, 0.9412], ["Ca", 0.133, 0.0823, 0.8439], ["O", 0.8785, 0.8823, 0.401], ["O", 0.7491, 0.7859, 0.5633], ["O", 0.1105, 0.949, 0.7921], ["Ca", 0.8666, 0.061, 0.8571], ["O", 0.5173, 0.2097, 0.8285], ["O", 0.8535, 0.8914, 0.7286], ["O", 0.4747, 0.1828, 0.455], ["O", 0.9551, 0.7087, 0.9549], ["O", 0.5419, 0.5532, 0.4302], ["O", 0.4482, 0.6001, 0.651], ["Ca", 0.0398, 0.88, 0.6119], ["O", 0.9802, 0.7317, 0.8357], ["Ca", 0.6389, 0.9447, 0.56], ["O", 0.5497, 0.1066, 0.7448], ["O", 0.1816, 0.6871, 0.8883], ["Ca", 0.1346, 0.7586, 0.4686], ["Ca", 0.0718, 0.5718, 0.7573], ["Ca", 0.5962, 0.3947, 0.8519], ["Ca", 0.6091, 0.1297, 0.6468], ["Ca", 0.744, 0.2668, 0.9458], ["O", 0.7961, 0.019, 0.8006], ["Sc", 0.7953, 0.4598, 0.5446], ["O", 0.8761, 0.5047, 0.7377], ["O", 0.9018, 0.7974, 0.652], ["Sc", 0.0761, 0.5776, 0.849], ["O", 0.4475, 0.8068, 0.8808], ["O", 0.4799, 0.6956, 0.4948], ["O", 0.9852, 0.2075, 0.8499], ["Ca", 0.8198, 0.932, 0.4609], ["Ca", 0.1246, 0.3263, 0.8154], ["O", 0.965, 0.8415, 0.4885], ["O", 0.8211, 0.4238, 0.9747], ["O", 0.7028, 0.4064, 0.9045], ["Sc", 0.5002, 0.6471, 0.7009], ["O", 0.1967, 0.8707, 0.6521], ["Ca", 0.4714, 0.9248, 0.7195], ["Ca", 0.2823, 0.3148, 0.9292], ["Ca", 0.9793, 0.4778, 0.6331], ["O", 0.7375, 0.7198, 0.8878], ["O", 0.0628, 0.7802, 0.5626], ["O", 0.7886, 0.5439, 0.6577], ["O", 0.1636, 0.5471, 0.6302], ["O", 0.2134, 0.6525, 0.8049], ["Ca", 0.8093, 0.6708, 0.6085], ["Ca", 0.9823, 0.276, 0.4413], ["Ca", 0.7479, 0.9018, 0.6743], ["O", 0.7169, 0.0916, 0.5972], ["O", 0.7206, 0.7477, 0.4335], ["Ca", 0.5468, 0.7526, 0.8309], ["O", 0.1547, 0.4401, 0.8734], ["Ca", 0.2009, 0.68, 0.6808], ["O", 0.7848, 0.0884, 0.6769], ["Ca", 0.6089, 0.8349, 0.9172], ["Ca", 0.8959, 0.7171, 0.5284], ["Ca", 0.2519, 0.8122, 0.7618], ["O", 0.7817, 0.2678, 0.746], ["Ca", 0.6493, 0.5464, 0.7737], ["O", 0.353, 0.4131, 0.4144], ["Ca", 0.516, 0.7692, 0.4392], ["Ca", 0.9812, 0.3473, 0.8935], ["O", 0.2435, 0.9483, 0.9538], ["O", 0.1496, 0.148, 0.9797], ["Ca", 0.8983, 0.1442, 0.6316], ["O", 0.7914, 0.3004, 0.5229], ["O", 0.7254, 0.0348, 0.5074], ["O", 0.5088, 0.4963, 0.7303], ["O", 0.4667, 0.9848, 0.6597]]}, "definitions": "The barrier for holes is the channel's valence edge less the insulator's, and that for electrons is the insulator's conduction edge less the channel's. By our own rule, the glass's valence edge passes over one filled level for every 20 anions, which in oxides usually puts it 0.2 to 0.7 eV under the highest, and with nitrogen can put it further. Its conduction edge passes over up to as many empty levels that are spread over fewer than ten atoms.", "run_times": ["r²SCAN and HSE06 on the channel's crystal in our DFT code (8 atoms): 44 s on 16 vCPUs (Intel Xeon).", "melt, quench and vibrations of the glass with PET-MAD, 6 runs (115 atoms): 2,684 to 2,909 s each on 4 vCPUs (AMD EPYC).", "r²SCAN relaxation of the glass in our DFT code, 6 runs (115 atoms): 146 to 559 s each on 16 vCPUs (AMD EPYC, Intel Xeon).", "levels of the glass in our DFT code, once with HSE06 and twice with dielectric-dependent PBE0, 6 runs (115 atoms): 338 to 557 s each on 16 vCPUs (AMD EPYC, Intel Xeon).", "melt and quench of the insulator on the channel with PET-MAD, 10 runs (237 atoms): 529 to 1,147 s each on 16 vCPUs (AMD EPYC, Intel Xeon).", "r²SCAN relaxation of the stack in our DFT code, 10 runs (237 atoms): 375 to 648 s each on 16 vCPUs (AMD EPYC, Intel Xeon)."]}